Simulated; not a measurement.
{"formula": "Ca2IrPdAl4", "space_group": "Amm2", "property": "Bader charges", "method": {"name": "r²SCAN, with Bader's analysis of the density", "program": "our DFT code", "known_error": "In our tests on over 100 crystals, our DFT code's and VASP's mean charges of an element differed by 0.01 e in the median, and by about 0.3 e at most, in perchlorates, where our DFT code's match a calculation with all the electrons."}, "notes": ["Sites are numbered by element in the order of the structure's list, and are given only where an element's atoms differ by 0.05 e or more.", "A Bader charge is not an oxidation state: in a salt it's usually smaller, and in an alloy it also counts how the atoms share the space.", "Our own script averages the atoms' charges, and gives any maximum of the density on a bond between two like atoms of a non-metal or metalloid to those atoms.", "Electrons between the atoms, as in an electride, count as an atom's unless the density has a maximum there.", "The values leave out spin–orbit coupling."], "values": {"mean_charges_e": {"Ca": 1.38, "Ir": -4.28, "Pd": -3.1, "Al": 1.16}, "charges_of_unlike_sites_e": {"Al1": 1.25, "Al2": 1.07}, "mean_basin_volumes_Å3": {"Ca": 14.3, "Ir": 40.5, "Pd": 34.0, "Al": 14.3}}, "structure": {"cell": {"a": 7.254, "b": 4.195, "c": 10.536}, "sites": [["Ca", "2a", 0, 0, 0], ["Ca", "2b", 0.5, 0, 0.1119], ["Ir", "2a", 0, 0, 0.2732], ["Pd", "2b", 0.5, 0, 0.8385], ["Al", "4c", 0.1874, 0, 0.7251], ["Al", "4c", 0.3047, 0, 0.3872]], "relaxed_in": "r²SCAN", "starting_structure": "a calculated one from the Open Quantum Materials Database"}, "ground_state": {"method": "r²SCAN", "program": "our DFT code", "energy_above_hull_meV_per_atom": 28, "magnetic_order": "none"}, "run_times": {"this_property": ["Our DFT code, r²SCAN single point with Bader charges (8 atoms, 540 k-points): 31 s on 4 vCPUs (AMD EPYC)."]}}